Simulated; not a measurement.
{"formula": "CeAuCd", "space_group": "P-62m", "property": "a calculation that gave no result", "of": {"calculation": "magnetocrystalline anisotropy", "settings": {"functional": "r2SCAN", "self-consistent": false}}, "method": {"name": "magnetocrystalline anisotropy, for the crystal as relaxed in r²SCAN", "program": "dft"}, "notes": ["The remaining notes are on the crystal's structure and ground state.", "r²SCAN leaves the 4f electron of trivalent Ce at the Fermi level, which can make an insulator a metal. A partly filled 4f shell has several states in r²SCAN, and a calculation can end in one that is up to 0.1 eV per atom above the lowest.", "r²SCAN can give a metal moments that are too large, or that the real one lacks, and can choose the wrong order."], "caution": "The crystal's structure or ground state is in some doubt; see the notes after the results.", "structure": {"cell": {"a": 7.917, "c": 4.074}, "sites": [["Ce", "3f", 0.4085, 0, 0], ["Au", "1a", 0, 0, 0], ["Au", "2d", "1/3", "2/3", 0.5], ["Cd", "3g", 0.7467, 0, 0.5]], "relaxed_in": "r²SCAN", "starting_structure": "a measured one from the Crystallography Open Database"}, "ground_state": {"method": "r²SCAN", "program": "dft", "energy_above_hull_meV_per_atom": 0, "magnetic_order": "ferromagnetic", "kind_of_order_is_decided_in_this_method": false}, "notes_on_the_results": {"notes": ["The anisotropy is not settled, since the spins' response to spin–orbit coupling could not be solved.", "The remaining notes are on the crystal's structure and ground state.", "Learned potentials relaxed some other structures of this formula and put them higher, and DFT didn't calculate them, so one may still be lower.", "The magnetic order is undecided, since the lowest states are too close to rank with confidence.", "Spin–orbit coupling takes the ground state's density of states at the Fermi level from 0.85 to 1.56 per eV per atom. So large a change may come from a sharp peak, and is then unreliable."]}, "run_times": {"this_calculation": ["r²SCAN single point with force-theorem magnetic anisotropy, stopped by an error (9 atoms, 225 k-points, spin-polarised): 92 s on 16 vCPUs (AMD EPYC)."]}}